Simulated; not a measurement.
{"formula": "Cu4PdS4", "space_group": "I-42m", "property": "band gap", "method": {"name": "HSE06, without phonons or spin–orbit coupling", "program": "dft", "known_error": "In our tests HSE06 closed several narrow gaps, of up to 0.3 eV, and an optical one of 0.75 eV. A zero can also be false where the real crystal has a lower symmetry."}, "notes": ["The calculation keeps the crystal's symmetry, so it could miss a gap that needs orbitals or charges to order, or atoms to pair."], "values": {"band_gap_eV": 0.0}, "structure": {"cell": {"a": 5.308, "c": 10.763}, "sites": [["Cu", "4c", 0, 0.5, 0], ["Cu", "4e", 0, 0, 0.2436], ["Pd", "2a", 0, 0, 0], ["S", "8i", 0.237, 0.237, 0.3707]], "relaxed_in": "r²SCAN", "starting_structure": "a calculated one from the Alexandria database"}, "ground_state": {"method": "r²SCAN", "program": "dft", "energy_above_hull_meV_per_atom": 110, "band_gap_eV": 0.0, "magnetic_order": "none"}, "run_times": {"this_property": ["HSE06 single point with band energies (9 atoms, 5×5×5 k-mesh, bands at 8 k-points): 35 s on 16 vCPUs (AMD EPYC).", "HSE06 single point (9 atoms, 5×5×5 k-mesh): 34 s on 16 vCPUs (Intel Xeon).", "Together these used 18 vCPU-minutes."]}}